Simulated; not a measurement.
{"formula": "Y2GeO5", "space_group": "P2_1/c", "property": "phonon spectrum", "method": {"name": "harmonic phonons by finite displacements in r²SCAN", "program": "The DFT code for the forces and phonopy 4.13 for the interpolation, with our own scripts for the force constants and sums", "known_error": "In our tests of r²SCAN on insulators without moments, the highest optical frequency at Γ, without any longitudinal shift, was typically 1.3% from the measured one (91 crystals) and the entropy at 298 K 1.2% (62), with nine in ten within about 6 and 4%, but one soft polar mode was 30% too low."}, "notes": ["The force constants are from frozen waves at 8 distinct wavevectors, on a superlattice that is at least 13 Å across.", "The LO–TO splitting is from Born charges and ε∞ found by perturbation theory with r²SCAN.", "The optical frequencies at Γ are without the shift of the longitudinal modes.", "The sums over the modes are given whether or not the crystal survives to each temperature, and leave out anharmonicity and thermal expansion.", "An instability between the calculated wavevectors could be missed, as could a weak one to a uniform strain.", "The Debye temperature is that of a Debye spectrum with the same mean frequency, and can lie far from the usual one, which rests on the sound waves.", "The dispersion's lines are in the reciprocal axes of the conventional cell, and run from Γ up to the wave that doubles the primitive cell. A point with * is interpolated, which is least sure for the lowest branches, and can make a real mode imaginary. At ζ = 0 the longitudinal modes have their shift for that direction. Only the lowest and the highest modes are listed, and … stands for the rest.", "Wavevectors q are in the reciprocal axes of the conventional cell.", "The remaining notes are on the crystal's structure and ground state.", "The gap in r²SCAN is typically 20 to 30% too narrow, by our tests."], "values": {"has_imaginary_modes": false, "highest_frequency_cm-1": 858, "optical_frequencies_at_gamma_cm-1": [76, 85, 107, 111, 111, 114, 116, 122, 129, 140, 141, 148, 148, 156, 160, 161, 169, 170, 173, 178, 186, 189, 195, 204, 204, 207, 214, 219, 223, 226, 228, 233, 236, 238, 245, 257, 260, 269, 277, 281, 288, 291, 292, 295, 305, 311, 311, 314, 324, 326, 352, 353, 357, 360, 363, 363, 369, 376, 387, 397, 407, 410, 411, 418, 420, 428, 437, 455, 459, 465, 480, 486, 488, 513, 520, 535, 556, 673, 680, 680, 684, 714, 733, 735, 740, 771, 780, 781, 797, 810, 826, 834, 835], "highest_longitudinal_frequency_at_gamma_cm-1": 851, "frequencies_at_zone_boundary_cm-1": {"q = (1/2, 0, 0)": [21, 55, 68, 70, 97, 103, 104, 110, 111, 116, 122, 124, 133, 143, 145, 149, 150, 154, 158, 162, 170, 172, 181, 187, 190, 193, 198, 202, 209, 217, 222, 222, 223, 228, 237, 238, 249, 249, 257, 269, 271, 275, 279, 286, 289, 295, 295, 303, 307, 313, 317, 322, 327, 352, 357, 361, 361, 362, 381, 385, 391, 393, 398, 406, 409, 417, 418, 430, 434, 437, 460, 466, 468, 472, 496, 510, 520, 534, 543, 557, 671, 681, 684, 685, 733, 735, 740, 753, 772, 784, 796, 804, 811, 826, 835, 835], "q = (0, 0, 1/2)": [68, 68, 85, 85, 108, 108, 116, 116, 122, 122, 136, 136, 140, 140, 150, 150, 163, 163, 168, 168, 172, 172, 180, 180, 183, 183, 192, 192, 212, 212, 224, 224, 231, 231, 237, 237, 244, 244, 252, 252, 266, 266, 281, 281, 287, 287, 296, 296, 319, 319, 325, 325, 346, 346, 353, 353, 361, 361, 366, 366, 386, 386, 394, 394, 412, 412, 435, 435, 443, 443, 449, 449, 484, 484, 490, 490, 534, 534, 541, 541, 680, 680, 700, 700, 747, 747, 759, 759, 774, 774, 797, 797, 816, 816, 827, 827], "q = (1/2, 1/2, 0)": [76, 76, 81, 81, 105, 105, 114, 114, 122, 122, 133, 133, 145, 145, 148, 148, 157, 157, 168, 168, 179, 179, 189, 189, 197, 197, 201, 201, 215, 215, 216, 216, 229, 229, 234, 234, 236, 236, 250, 250, 270, 270, 282, 282, 290, 290, 299, 299, 308, 308, 327, 327, 336, 336, 358, 358, 367, 367, 376, 376, 382, 382, 395, 395, 402, 402, 424, 424, 441, 441, 450, 450, 490, 490, 511, 511, 524, 524, 558, 558, 672, 672, 695, 695, 712, 712, 738, 738, 769, 769, 805, 805, 822, 822, 857, 857], "q = (0, 1/2, 0)": [79, 79, 84, 84, 103, 103, 119, 119, 125, 125, 134, 134, 142, 142, 146, 146, 152, 152, 163, 163, 173, 173, 181, 181, 199, 199, 204, 204, 215, 215, 219, 219, 227, 227, 236, 236, 250, 250, 261, 261, 275, 275, 278, 278, 288, 288, 297, 297, 309, 309, 324, 324, 344, 344, 352, 352, 364, 364, 372, 372, 380, 380, 392, 392, 415, 415, 420, 420, 437, 437, 457, 457, 480, 480, 517, 517, 522, 522, 551, 551, 672, 672, 696, 696, 713, 713, 739, 739, 770, 770, 805, 805, 823, 823, 857, 857], "q = (1/2, 0, 1/2)": [89, 89, 93, 93, 106, 106, 107, 107, 118, 118, 130, 130, 143, 143, 152, 152, 160, 160, 166, 166, 171, 171, 174, 174, 193, 193, 200, 200, 208, 208, 218, 218, 226, 226, 240, 240, 241, 241, 247, 247, 270, 270, 285, 285, 287, 287, 295, 295, 306, 306, 338, 338, 346, 346, 356, 356, 358, 358, 371, 371, 374, 374, 392, 392, 414, 414, 443, 443, 444, 444, 451, 451, 486, 486, 486, 486, 531, 531, 545, 545, 680, 680, 703, 703, 742, 742, 759, 759, 778, 778, 797, 797, 816, 816, 826, 826], "q = (1/2, 1/2, 1/2)": [92, 92, 106, 106, 117, 117, 123, 123, 130, 130, 133, 133, 137, 137, 151, 151, 156, 156, 164, 164, 183, 183, 187, 187, 201, 201, 205, 205, 221, 221, 224, 224, 224, 224, 231, 231, 248, 248, 256, 256, 260, 260, 277, 277, 280, 280, 284, 284, 316, 316, 322, 322, 345, 345, 346, 346, 362, 362, 365, 365, 375, 375, 398, 398, 405, 405, 427, 427, 440, 440, 450, 450, 502, 502, 503, 503, 529, 529, 542, 542, 685, 685, 692, 692, 734, 734, 748, 748, 778, 778, 806, 806, 817, 817, 838, 838], "q = (0, 1/2, 1/2)": [93, 93, 97, 97, 109, 109, 114, 114, 132, 132, 135, 135, 136, 136, 163, 163, 165, 165, 176, 176, 183, 183, 189, 189, 199, 199, 200, 200, 211, 211, 218, 218, 227, 227, 240, 240, 241, 241, 257, 257, 268, 268, 271, 271, 284, 284, 286, 286, 316, 316, 326, 326, 341, 341, 349, 349, 358, 358, 362, 362, 388, 388, 392, 392, 411, 411, 428, 428, 438, 438, 443, 443, 496, 496, 506, 506, 531, 531, 538, 538, 685, 685, 695, 695, 732, 732, 748, 748, 779, 779, 804, 804, 818, 818, 839, 839]}, "dispersion_cm-1": {"(ζ, 0, 0)": {"ζ = 0": [0, 0, 0, 76, 85, 107, 111, 111, 114, 116, 122, 129, 140, 141, 148, 148, 156, "…", 806, 810, 826, 834, 836], "ζ = 1/4*": [14, 32, 56, 76, 81, 104, 105, 110, 114, 121, 129, 131, 133, 140, 144, "…", 805, 810, 826, 834, 836], "ζ = 1/2": [21, 55, 68, 70, 97, 103, 104, 110, 111, 116, 122, 124, 133, 143, 145, "…", 804, 811, 826, 835, 835]}, "(0, ζ, 0)": {"ζ = 0": [0, 0, 0, 76, 85, 107, 111, 111, 114, 116, 122, 129, 139, 142, 148, 148, 156, "…", 802, 826, 834, 835, 851], "ζ = 1/4*": [42, 43, 83, 86, 104, 106, 111, 114, 118, 124, 125, 129, 136, 137, 144, "…", 805, 823, 827, 847, 857], "ζ = 1/2": [79, 79, 84, 84, 103, 103, 119, 119, 125, 125, 134, 134, 142, 142, 146, 146, 152, 152, 163, 163, 173, 173, 181, 181, 199, 199, 204, 204, 215, 215, "…", 739, 739, 770, 770, 805, 805, 823, 823, 857, 857]}, "(0, 0, ζ)": {"ζ = 0": [0, 0, 0, 76, 85, 107, 111, 114, 116, 116, 122, 129, 140, 141, 148, 148, 156, "…", 797, 810, 826, 834, 842], "ζ = 1/4*": [35, 45, 73, 85, 106, 107, 111, 116, 117, 124, 127, 132, 132, 140, 151, "…", 798, 810, 826, 828, 837], "ζ = 1/2": [69, 69, 85, 85, 108, 108, 116, 116, 122, 122, 136, 136, 140, 140, 150, 150, 163, 163, 168, 168, 172, 172, 180, 180, 183, 183, 192, 192, 212, 212, "…", 759, 759, 774, 774, 797, 797, 816, 816, 827, 827]}}, "density_of_states": {"bin_width_cm-1": 50, "percent_of_modes": [0, 4, 12, 12, 12, 10, 7, 10, 7, 4, 5, 1, 0, 4, 4, 3, 5, 0]}, "mean_frequency_cm-1": 359, "mean_frequency_by_element_cm-1": {"Y": 193, "Ge": 301, "O": 438}, "debye_temperature_of_the_mean_frequency_K": 690, "widest_gap_cm-1": 108, "branch_groups": [{"branches": 80, "range_cm-1": [0, 563], "kinetic_energy_percent": {"O": 57, "Y": 30, "Ge": 13}}, {"branches": 16, "range_cm-1": [671, 858], "kinetic_energy_percent": {"O": 89, "Ge": 11}}], "zero_point_energy_meV_per_atom": 66.8, "vibrational_free_energy_meV_per_atom": {"50 K": 67, "100 K": 65, "200 K": 56, "298 K": 40, "600 K": -46, "1000 K": -216}, "vibrational_entropy_J_per_K_mol_atoms": {"50 K": 1.0, "100 K": 4.5, "200 K": 12.5, "298 K": 19.4, "600 K": 34.4, "1000 K": 46.5}, "isochoric_heat_capacity_J_per_K_mol_atoms": {"50 K": 2.6, "100 K": 8.0, "200 K": 15.3, "298 K": 19.1, "600 K": 23.1, "1000 K": 24.2}, "isochoric_specific_heat_at_298_K_J_per_g_K": 0.462, "mean_on_site_force_constant_N_per_m": {"Y": 237, "Ge": 580, "O": 223}, "rms_displacement_along_one_axis_at_298_K_Å": {"Y": 0.067, "Ge": 0.064, "O": 0.085}, "rms_displacement_along_one_axis_at_0_K_Å": {"Y": 0.035, "Ge": 0.034, "O": 0.057}, "rms_displacement_by_axis_at_298_K_Å": {"Y": {"a": 0.068, "b": 0.064, "c": 0.07}, "Ge": {"a": 0.065, "b": 0.057, "c": 0.069}, "O": {"a": 0.089, "b": 0.078, "c": 0.089}}}, "structure": {"cell": {"a": 9.33, "b": 6.914, "c": 6.77, "beta": 99.67}, "sites": [["Y", "4e", 0.0303, 0.1193, 0.2299], ["Y", "4e", 0.3496, 0.142, 0.9911], ["Ge", "4e", 0.2993, 0.6009, 0.9911], ["O", "4e", 0.105, 0.1206, 0.918], ["O", "4e", 0.1092, 0.6462, 0.9743], ["O", "4e", 0.2817, 0.0673, 0.2877], ["O", "4e", 0.3617, 0.0717, 0.6724], ["O", "4e", 0.4017, 0.691, 0.4921]], "relaxed_in": "r²SCAN", "starting_structure": "a calculated one from the Alexandria database"}, "ground_state": {"method": "r²SCAN", "program": "dft", "energy_above_hull_meV_per_atom": 0, "magnetic_order": "none"}, "notes_on_the_results": {"notes": ["The zone's boundary is listed only where a wave doubles the cell. The softest mode there has 58% of its kinetic energy on Y, 21% on Ge and 21% on O, and moves the atoms mostly along c."]}, "run_times": {"this_property": ["r²SCAN single point (32 atoms, 32 k-points): 30 s on 4 vCPUs (AMD EPYC).", "r²SCAN single point, 218 runs: from 10 s (32 atoms, 32 k-points) to 37 s (64 atoms, 16 k-points) on 16 vCPUs (AMD EPYC), summing to 80 min.", "r²SCAN DFPT permittivity and Born charges with their ground state (32 atoms, 24 k-points, further k-points of its own for the field's response): 27 s on 16 vCPUs (AMD EPYC).", "phonopy, phonon spectrum and thermal properties from given force constants (32 atoms): 19 s on 4 vCPUs (Intel Xeon).", "phonopy, phonon density of states from given force constants (32 atoms): 3 s on 4 vCPUs (Intel Xeon).", "phonopy, phonon dispersion from given force constants (32 atoms): 2 s on 4 vCPUs (Intel Xeon).", "Together these used 21 vCPU-hours."]}}